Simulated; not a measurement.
{"material": "amorphous Sb₅₉Si₈Te₂₈Se₅", "nominal_atomic_percent": {"Sb": 59.0, "Se": 5.0, "Si": 8.0, "Te": 28.0}, "how_its_cells_were_made": "A learned potential (a NEP) cooled 6 melts of about 100 atoms (starting temperature 1200 K) at 0.7 to 2.1 K/ps, under 0.3 GPa, and another, PET-MAD, annealed them. VASP, in r²SCAN+rVV10 without spin, then relaxed each glass's atoms and volume at 0 K. The melts were cooled under a load, which was chosen to bring six trial glasses near their measured densities. So fast a quench leaves more disorder than a real glass has, and the composition may really crystallise or unmix.", "cell": "Number 2 of 6. One cell's values scatter about the glass's.", "atoms_in_the_cell": {"Sb": 60, "Se": 5, "Si": 8, "Te": 28}, "structure": {"method": "A learned potential's quench, last relaxed in r²SCAN+rVV10 by our DFT code.", "cubic_cell_side_angstrom": 14.908, "positions_angstrom": {"Sb": [[1.67, 6.0, 0.58], [4.17, 10.0, 10.46], [11.79, 5.22, 0.58], [7.46, 3.55, 13.87], [14.11, 13.04, 5.49], [0.31, 9.78, 5.51], [3.28, 3.06, 13.22], [13.13, 9.22, 14.74], [3.89, 12.58, 11.69], [12.49, 0.3, 10.63], [9.66, 12.88, 14.49], [8.03, 1.99, 5.45], [1.09, 12.31, 13.64], [13.51, 9.64, 7.77], [2.82, 2.66, 7.5], [10.25, 8.93, 0.32], [5.4, 0.75, 5.94], [3.88, 5.48, 7.84], [13.12, 2.92, 14.22], [12.37, 6.5, 6.42], [7.33, 7.59, 14.14], [13.36, 2.19, 6.55], [0.72, 0.38, 6.76], [2.4, 5.25, 10.32], [10.72, 10.67, 10.89], [10.34, 4.67, 5.3], [11.51, 2.88, 11.62], [12.11, 11.93, 2.9], [0.59, 3.48, 1.51], [10.24, 3.3, 8.9], [10.88, 2.65, 2.67], [2.72, 13.67, 9.29], [6.14, 6.04, 3.48], [0.67, 9.34, 1.63], [7.08, 4.66, 11.21], [7.96, 2.72, 2.64], [8.13, 9.39, 10.27], [12.9, 5.29, 9.01], [6.02, 7.16, 8.96], [8.71, 13.62, 8.2], [2.29, 3.42, 3.88], [9.43, 11.21, 1.97], [2.2, 1.26, 0.27], [0.83, 2.95, 9.57], [13.28, 11.46, 12.98], [4.37, 5.11, 0.01], [8.13, 5.75, 7.25], [12.82, 6.75, 13.22], [0.41, 6.93, 9.06], [2.37, 0.99, 11.07], [3.3, 6.85, 3.51], [6.66, 11.52, 9.05], [2.08, 7.26, 6.16], [11.35, 7.36, 10.31], [12.46, 13.21, 0.27], [7.08, 10.14, 12.83], [9.27, 1.53, 12.81], [11.35, 0.74, 8.02], [12.54, 12.45, 7.82], [9.98, 13.52, 10.81]], "Se": [[2.63, 10.28, 8.31], [2.59, 14.21, 3.49], [6.29, 8.61, 1.49], [14.24, 0.76, 2.96], [11.13, 1.37, 0.24]], "Si": [[1.24, 0.99, 4.27], [6.09, 13.67, 2.46], [9.64, 10.61, 13.29], [7.21, 7.46, 5.43], [4.64, 0.28, 3.53], [0.57, 10.34, 9.34], [12.9, 0.32, 4.82], [4.49, 10.01, 1.18]], "Te": [[7.02, 12.06, 4.16], [0.09, 0.16, 13.42], [0.43, 8.72, 11.28], [9.7, 6.41, 3.12], [4.62, 1.43, 9.29], [2.86, 9.38, 14.28], [9.2, 8.76, 4.54], [0.27, 5.24, 13.01], [5.17, 12.88, 6.17], [0.13, 12.67, 10.15], [10.04, 7.93, 7.83], [5.01, 12.44, 0.51], [7.87, 0.17, 1.34], [4.48, 2.43, 2.2], [5.01, 6.7, 12.67], [3.39, 9.73, 3.47], [13.63, 5.84, 2.55], [0.35, 5.02, 6.03], [6.62, 13.4, 11.18], [0.64, 12.14, 1.55], [10.53, 0.11, 3.99], [10.13, 11.94, 6.41], [13.17, 9.26, 3.63], [8.06, 2.0, 10.1], [5.96, 4.11, 5.66], [5.65, 8.94, 6.75], [9.48, 5.98, 12.07], [5.62, 1.49, 13.27]]}}, "density": {"method": "The volume that VASP's r²SCAN+rVV10 gave after the learned potential's quench.", "known_error": "It was about 4% under the measured density in 32 chalcogenide glasses and films.", "g_per_cm3": 5.76}, "thermal_conductivity": {"method": "Calculated by the harmonic theory of Allen and Feldman, in r²SCAN+rVV10 without spin, by our plane-wave PAW DFT code. That relaxed the cell's atoms again at its volume, to 0.003 eV/Å, and found its force constants by perturbation theory, at 300 eV and Γ. They were interpolated to 4×4×4 wavevectors. The long-ranged forces of the Born charges are left out in this cell, where the filled and empty levels at that k-point, which may be a defect's, lie within 0.5 eV, and the levels there are smeared by 0.05 eV. A mode's diffusivity sums its couplings to the others by the heat flux, and we gave that sum's delta function a Gaussian's standard deviation of 0.3 meV, which is four spacings of the lower half of the modes. The modes have Bose–Einstein statistics, and the structure is frozen at every temperature. Anharmonicity, the long free paths of sound waves, any electrons' heat and a film's interfaces are left out.", "known_error": "It usually reads low, and it failed its check on changes. For about 35 chalcogenide glasses and films at room temperature, it gave a median of about 0.75 of the measured value, and 0.6 to 1.15 for eight in ten. Most bulk selenides read about 0.7, as did Ge₂Sb₂Te₅, the best-measured film, while one laboratory's films and two Te-rich glasses mostly read high. It followed the changes among bulk Ge–Ga–Se glasses, but among like tellurides it did worse than assuming none. Other temperatures are unchecked, and many such glasses soften or crystallise below 600 K.", "cautions": ["Some of these results are doubtful; see the notes after them."], "at_300_k_w_per_m_k": 0.155, "along_x_y_and_z_at_300_k_w_per_m_k": [0.172, 0.151, 0.14], "by_temperature_w_per_m_k": {"100 K": 0.145, "150 K": 0.151, "200 K": 0.153, "250 K": 0.154, "300 K": 0.155, "400 K": 0.155, "500 K": 0.155, "600 K": 0.156}, "notes_on_the_results": {"cautions": ["In this cell, some interpolated modes away from Γ are imaginary, and are left out."]}}, "notes_on_the_results": {"remarks": ["3 of the 6 melts showed Bragg peaks at first, and ended amorphous only when cooled again, faster."]}, "run_times": ["r²SCAN+rVV10 relaxation, perturbation theory and Allen–Feldman sums in our DFT code (101 atoms): 3,167 s on 16 vCPUs (AMD EPYC)."]}